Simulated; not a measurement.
{"material": "amorphous Si₅₀Al₂₅P₂₅ oxide", "nominal_atomic_percent": {"Al": 8.33, "O": 66.67, "P": 8.33, "Si": 16.67}, "how_its_cells_were_made": "The learned potential PET-MAD-S 1.6 cooled 6 melts of about 96 atoms (starting temperature 4000 to 4500 K) at 87 to 98 K/ps, with its pressure corrected to DFT's, to 45% of their starting temperature, and then to 300 K in a few ps. VASP, in r²SCAN+rVV10 without spin, then relaxed each glass's atoms and volume at 0 K. Springs kept the hot anions from pairing. So fast a quench leaves more disorder than a real glass has, and the composition may really crystallise or unmix.", "cell": "Number 6 of 6. One cell's values scatter about the glass's.", "atoms_in_the_cell": {"Al": 8, "O": 64, "P": 8, "Si": 16}, "structure": {"method": "A learned potential's quench, last relaxed in r²SCAN+rVV10 by our DFT code.", "cubic_cell_side_angstrom": 10.943, "positions_angstrom": {"Al": [[4.25, 7.47, 6.16], [2.01, 2.99, 8.36], [3.55, 0.74, 6.92], [10.21, 7.24, 5.12], [1.33, 4.34, 2.44], [10.91, 1.37, 2.66], [9.57, 6.54, 10.2], [3.3, 6.23, 8.81]], "O": [[9.77, 8.39, 6.35], [8.6, 5.38, 9.31], [1.33, 8.81, 1.14], [5.8, 3.8, 2.41], [7.07, 1.66, 3.68], [0.88, 7.62, 4.51], [3.11, 1.91, 0.47], [0.41, 1.54, 4.34], [4.81, 5.99, 9.74], [2.92, 8.28, 3.19], [9.69, 10.2, 8.43], [10.03, 9.52, 0.09], [8.23, 4.43, 6.48], [5.22, 8.86, 5.75], [2.78, 9.67, 9.46], [3.13, 6.8, 5.07], [9.5, 7.76, 8.97], [5.25, 0.04, 7.13], [6.92, 9.05, 7.55], [1.0, 2.52, 1.72], [7.04, 10.51, 5.46], [8.95, 0.87, 10.46], [5.81, 6.41, 1.21], [5.8, 4.04, 7.34], [9.33, 3.3, 10.73], [4.71, 10.91, 10.91], [4.23, 3.99, 5.36], [2.08, 5.95, 2.98], [2.24, 4.68, 9.15], [1.94, 3.53, 6.51], [1.07, 2.57, 9.8], [2.28, 6.76, 10.18], [6.94, 7.19, 9.94], [7.62, 9.7, 10.02], [3.06, 10.62, 2.01], [7.15, 2.16, 0.98], [5.0, 1.33, 2.25], [8.0, 5.08, 2.4], [0.16, 1.33, 6.89], [10.9, 10.6, 2.46], [10.61, 4.86, 2.55], [3.3, 1.7, 5.39], [6.99, 2.07, 6.23], [0.1, 5.54, 10.17], [3.33, 7.73, 7.72], [1.95, 4.7, 0.74], [3.9, 8.56, 0.68], [3.28, 1.87, 8.16], [9.39, 1.87, 2.04], [0.86, 8.59, 8.0], [3.69, 5.28, 7.38], [9.35, 6.72, 0.97], [6.69, 4.74, 10.89], [0.95, 0.38, 0.2], [5.5, 6.15, 6.02], [9.16, 0.99, 5.24], [5.19, 8.87, 9.35], [10.2, 3.88, 7.96], [10.15, 3.28, 5.52], [2.21, 3.54, 3.96], [9.32, 6.89, 3.7], [7.87, 2.93, 8.59], [2.71, 10.16, 6.84], [10.38, 5.69, 6.13]], "P": [[9.79, 4.38, 6.55], [4.81, 4.87, 6.49], [10.53, 1.69, 5.6], [6.06, 9.87, 6.5], [2.78, 3.13, 5.29], [2.18, 7.11, 3.92], [1.57, 5.41, 10.41], [6.01, 6.13, 10.6]], "Si": [[7.55, 1.09, 5.09], [8.74, 2.02, 0.62], [9.03, 3.87, 9.27], [0.3, 10.06, 1.01], [4.12, 9.52, 10.34], [6.3, 2.23, 2.35], [10.18, 8.72, 7.87], [9.43, 5.95, 2.39], [3.97, 0.75, 1.17], [2.79, 9.04, 1.76], [1.5, 1.91, 0.24], [6.76, 8.69, 9.18], [7.23, 3.31, 7.18], [9.13, 10.31, 9.95], [6.63, 4.96, 1.64], [2.36, 9.12, 7.98]]}}, "density": {"method": "The volume that VASP's r²SCAN+rVV10 gave after the learned potential's quench.", "known_error": "It was 4% from the measured density (root mean square) in 45 oxide glasses and dense films.", "g_per_cm3": 2.45}, "thermal_conductivity": {"method": "Calculated by the harmonic theory of Allen and Feldman, in r²SCAN+rVV10 without spin, by our plane-wave PAW DFT code. That relaxed the cell's atoms again at its volume, to 0.003 eV/Å, and found its force constants by perturbation theory, at 500 eV and Γ. They were interpolated to 4×4×4 wavevectors, with the long-ranged forces of the Born charges. A mode's diffusivity sums its couplings to the others by the heat flux, and we gave that sum's delta function a Gaussian's standard deviation of 1.6 meV, which is four spacings of the lower half of the modes. The modes have Bose–Einstein statistics, and the structure is frozen at every temperature. Anharmonicity, the long free paths of sound waves, any electrons' heat and a film's interfaces are left out.", "known_error": "It usually reads low, and it failed its check on films. For about 55 bulk oxide glasses at room temperature, it gave a median 0.8 of the measured value, and 0.65 to 1.1 for eight in ten. About a quarter of those were measured as diffusivities, which we multiplied by our own heat capacities. For 19 oxide and nitride films the median was 0.8 too, but that range was 0.5 to 1.6, and it predicted the changes between one laboratory's films no better than assuming none. In–Zn and In–Ga–Zn oxides read 0.45 to 0.75, and no oxide of Hf or Zr could be checked. Other temperatures are nearly unchecked, and the cold values can be much lower still, as Si₃N₄'s was at 100 K.", "at_300_k_w_per_m_k": 0.868, "along_x_y_and_z_at_300_k_w_per_m_k": [0.829, 0.882, 0.893], "by_temperature_w_per_m_k": {"100 K": 0.428, "150 K": 0.597, "200 K": 0.716, "250 K": 0.803, "300 K": 0.868, "400 K": 0.958, "500 K": 1.01, "600 K": 1.05}}, "dielectric_response": {"method": "Perturbation theory in r²SCAN+rVV10 by our DFT code, on a shifted 2×2×2 mesh, with the ions' part from the harmonic modes at Γ. One soft mode can dominate that part in a cell.", "known_error": "These weren't themselves checked against measurements. In 356 oxide cells both constants were a median 2% above those of a method in VASP, whose static constant erred by about 25% against measured oxides. That one was 1.6 to 1.8 times too high for five of nine films with much La or Zr, and only 0.4 to 0.6 of the four highest measured constants, those of Nb₂O₅, SrTa₂O₆, LaLuO₃ and a bismuth borate.", "electronic_dielectric_constant": 2.29, "static_dielectric_constant": 4.54, "mean_born_charges_e": {"Al": 2.83, "O": -1.59, "P": 3.47, "Si": 3.19}}, "run_times": ["r²SCAN+rVV10 relaxation, perturbation theory with a field and Allen–Feldman sums in our DFT code (96 atoms): 345 s on 16 vCPUs (AMD EPYC)."]}